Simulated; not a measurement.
{"formula": "BaPt2In2", "space_group": "P4/nmm", "property": "optical response and colour of a metal", "method": {"name": "r²SCAN", "program": "dft", "known_error": "In our tests on 21 metals, its reflectance near 633 nm missed the measured one by 4 percentage points in the median, but by 19 to 28 in copper, TiN and AuAl₂, and in an earlier test by 38 in VN."}, "notes": ["The spectrum is that of independent particles, without local fields or spin–orbit coupling. The free electrons' damping isn't calculated, but taken as 0.1 eV. The transitions between bands are smeared by 0.1 eV, and their lifetimes, which would smooth peaks and dips, are left out.", "A reflectance is a flat surface's at normal incidence, and the colour is that of its mirror reflection in daylight. They and ε are means over polarisations. The film is free-standing and has that mean ε, and the sunlight is AM1.5G. The sphere is far smaller than the wavelength, and a value for a range is a mean over photon energy.", "The lowest plasmon is taken as the first energy at which ε₁ rises through zero with an ε₂ under 2, or under 5 if that zero is sharp. The strongest peak of energy loss can lie far higher. Over 8 eV ε₁ often grazes zero, so the plasmon can be many eV wide, and another zero could have counted. Its energy hasn't been tested against measurement."], "values": {"unscreened_plasma_energy_of_free_electrons_eV": 4.44, "least_unscreened_plasma_energy_over_polarisations_eV": 2.9, "polarisation_of_plasmon_and_onset": "across c", "lowest_plasmon_eV": 10.69, "interband_onset_eV": null, "reflectance_percent": {"450 nm": 44, "550 nm": 59, "633 nm": 65, "650 nm": 65}, "permittivity_at_633_nm": {"ε1": -9.6, "ε2": 13}, "interband_ε2": {"0.5 eV": 62, "0.75 eV": 42, "1 eV": 33, "1.25 eV": 27, "1.5 eV": 22, "2 eV": 12, "3 eV": 8.0, "5 eV": 5.1}, "plasmonic_quality_−ε1/ε2_at_633_nm": 0.72, "colour_CIELAB": {"L*": 81, "a*": 1, "b*": 14, "C*": 14}, "sunlight_absorbed_by_an_opaque_piece_percent": 37, "daylight_through_a_10_nm_film_percent": 38, "width_of_hyperbolic_range_eV": 0.0, "absorption_of_a_small_sphere_in_water_um2_per_um3": {"400 to 700 nm": 27, "700 to 1350 nm": 5.3}, "mean_interband_ε2_from_800_to_2500_nm": 35}, "structure": {"origin_choice": 2, "cell": {"a": 4.808, "c": 10.625}, "sites": [["Ba", "2c", 0.25, 0.25, 0.2366], ["Pt", "2a", 0.75, 0.25, 0], ["Pt", "2c", 0.25, 0.25, 0.6262], ["In", "2b", 0.75, 0.25, 0.5], ["In", "2c", 0.25, 0.25, 0.881]], "relaxed_in": "r²SCAN", "starting_structure": "a calculated one from the Alexandria database"}, "ground_state": {"method": "r²SCAN", "program": "dft", "energy_above_hull_meV_per_atom": 0, "magnetic_order": "none"}, "notes_on_the_results": {"notes": ["The free electrons' plasma energy is 4.44 eV (5.0 across c and 2.9 along c). The plasmon is given for light polarised across c, where the crystal conducts best. That polarisation's ε₁ first rises through zero at 5.48 eV, but with an ε₂ of 4.3 that is too damped to count as a plasmon. With such a loss a zero counts only if its width is under a fifth of its energy, and this one's width is more than that energy. The lowest zero that is sharp, or has little loss, is the plasmon at 10.69 eV.", "For light polarised across c, the ε₂ of the transitions between bands is already over 1 at 0.3 eV, the lowest energy that is looked at, so no onset is given. A clear window, in which it stays under 1 just above the plasmon, is looked for only where the plasmon lies under 5 eV.", "At 633 nm, depending on the polarisation, it reflects 64% across c and 68% along c, a contrast of 4 points.", "The absorption of a small sphere of it in water has no strong, clear peak between 0.5 and 5 eV, but rises to 73 μm² per μm³ by 5 eV. The sphere's plasmon needs ε₁ near −3.5 and a small ε₂.", "From 3.47 eV to 5.34 eV, ε₁ is negative for one polarisation and positive for another, and that is the widest of several such stretches. But to count as hyperbolic it has to be larger in size than ε₂ in both, and no such range is 0.05 eV wide. Within that stretch it comes nearest at 3.83 eV, where ε is −1.7 + 5.4i across c and 1.6 + 5.1i along c."]}, "run_times": {"this_property": ["r²SCAN single point with independent-particle optics (10 atoms, 256 k-points, 128-point k-mesh for the optics, 175 bands, k·p interpolation between the k-points): 3.2 min on 4 vCPUs (Intel Xeon)."]}}